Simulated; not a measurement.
{"formula": "RbInP2Se6", "space_group": "P-1", "property": "electric field gradients and quadrupole couplings", "method": {"name": "r²SCAN+rVV10", "program": "dft", "known_error": "In our tests on 74 crystals, 83 quadrupole couplings of various elements lay typically 10% from the measured ones, and within 25% four times in five, though small ones can be far off."}, "notes": ["The gradients are for atoms at rest. Vzz is the tensor's principal value of largest size. A coupling is the size of eQVzz/h, for the isotope's tabulated quadrupole moment Q (Stone, IAEA, INDC(NDS)-0833, 2021). A site's number counts its element's sites in the structure's order.", "Spin–orbit coupling is left out, which can move the gradients at and beside In. In our tests it moved some heavy elements' by next to nothing, and Bi's in Bi₂Se₃ by over half.", "The remaining notes are on the crystal's structure and ground state.", "The gap in r²SCAN+rVV10 is typically 20 to 30% too narrow, by our tests."], "caution": "Some of these results are doubtful; see the notes after them.", "structure": {"cell": {"a": 6.502, "b": 7.696, "c": 12.284, "alpha": 100.57, "beta": 93.77, "gamma": 112.9}, "sites": [["Rb", "2i", 0.2195, 0.3224, 0.0486], ["In", "2i", 0.292, 0.0683, 0.5908], ["P", "2i", 0.0685, 0.6563, 0.2995], ["P", "2i", 0.1997, 0.9411, 0.2468], ["Se", "2i", 0.0527, 0.2792, 0.5362], ["Se", "2i", 0.0933, 0.9859, 0.7745], ["Se", "2i", 0.1959, 0.5579, 0.8243], ["Se", "2i", 0.3331, 0.9098, 0.0934], ["Se", "2i", 0.3593, 0.5821, 0.324], ["Se", "2i", 0.4639, 0.1505, 0.3894]], "relaxed_in": "r²SCAN+rVV10", "starting_structure": "a calculated one from the Open Quantum Materials Database"}, "values": {"sites": {"Rb": {"Vzz_1e21_V_per_m2": 3.23, "asymmetry": 0.65, "isotope": "87Rb", "quadrupole_coupling_size_MHz": 10.4, "highest_NQR_line_MHz": 5.57}, "In": {"Vzz_1e21_V_per_m2": 2.37, "asymmetry": 0.71, "Vzz_axis": "at 65° to its shortest bond (to Se)", "isotope": "115In", "quadrupole_coupling_size_MHz": 44.2, "highest_NQR_line_MHz": 7.06}, "P1": {"Vzz_1e21_V_per_m2": 2.27, "asymmetry": 0.9}, "P2": {"Vzz_1e21_V_per_m2": -2.07, "asymmetry": 0.94}, "Se1": {"Vzz_1e21_V_per_m2": 34.3, "asymmetry": 0.1}, "Se2": {"Vzz_1e21_V_per_m2": 43.3, "asymmetry": 0.72}, "Se3": {"Vzz_1e21_V_per_m2": 50.4, "asymmetry": 0.08}, "Se4": {"Vzz_1e21_V_per_m2": 50.2, "asymmetry": 0.13}, "Se5": {"Vzz_1e21_V_per_m2": 43.0, "asymmetry": 0.72}, "Se6": {"Vzz_1e21_V_per_m2": 34.7, "asymmetry": 0.26}}}, "ground_state": {"method": "r²SCAN+rVV10", "program": "dft", "energy_above_hull_meV_per_atom": 0, "magnetic_order": "none"}, "notes_on_the_results": {"notes": ["By Löwdin's projections, In's p orbital along the axis of Vzz holds 0.54 electrons, and the two across it 0.55 each on average. These counts move charge from anions to cations, so they compare only between sites with like neighbours, and to about 0.03 electron. In our tests an imbalance of under 0.2 electron followed the gradient poorly.", "Where the asymmetry is near 1, Vzz's sign and axis say little."]}, "run_times": {"this_property": ["r²SCAN+rVV10 single point with electric field gradients (20 atoms, 90 k-points): 43 s on 16 vCPUs (Intel Xeon).", "r²SCAN+rVV10 single point (20 atoms, 90 k-points): 21 s on 16 vCPUs (AMD EPYC).", "Together these used 17 vCPU-minutes."]}}